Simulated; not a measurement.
{"material": "amorphous SiO₂/largely crystalline HfO₂ with an oxide layer of 75% Lu and 25% P", "family": "dipole layers between amorphous silica and largely crystalline hafnia", "design": {"dopant": "Lu", "codopant": "P", "share": 25}, "added_cations_1e14_per_cm2": {"Lu": 5.44, "P": 1.81}, "method": "Learned potentials made this structure. NEP89 quenched the two films, and PET-MAD relaxed them, and then, with every mass set to 25 u, melted the middle of the stack at 5000 K, held it at 3200 K for 4.5 ps, cooled it to 1400 K in 9 ps and then to 100 K, and relaxed it. r²SCAN at 500 eV (PAW, Γ point, dipole correction) then relaxed it for up to 12 steps, towards 0.12 eV/Å. Atoms tagged 0 stayed where the potentials put them, and those tagged 2 moved as one body. The undoped stacks' and crystalline oxides' values were calculated beforehand in the DFT code, with the same PAW files. A threshold shift is the vacuum step of a blank, which is the same stack with a layer of HfO₂, less this stack's. In trials with P alone, no chain of bonds joined the silica to the hafnia in 3 of 16 cells. The shift of such a cell is that of two separate faces with the oxide between them, and not of a bonded gate stack.", "check_against_measurements": "This method missed its check: for six elements, differences between mean shifts were 0.32 V off, where 0.25 was allowed and predicting no change gives 0.44. That supports a large change's direction, and not its size. The other quantities are unchecked. No measured shift was compared for Lu. No measured shift was compared for P.", "limits": "There is no silicon channel, gate metal or fixed charge, and the layer was put at the interface by hand. The potentials have no explicit long-range electrostatics. PET-MAD's energies favour large dipoles more than r²SCAN's do, so it probably exaggerates differences between layers. The slab's free faces can set its gap. The melt's height is fixed by an assumed volume for each oxide, which the added thickness mostly repeats.", "note": "This is one small glass. Its step scatters from glass to glass by 0.6 to 1.2 V, depending on the layer, so only the mean of many is a prediction. A state's shares are as the DFT code divides it among the atoms, and another division would give other shares.", "zero_of_the_shifts": "The blank only adds HfO₂ to HfO₂, which should shift nothing, yet its vacuum step lies 0.26 ± 0.05 V from that of the stack with no layer, for an unknown cause. So the zero of these shifts is unsure by about that much, and those from the blank were mostly more negative than the measured ones.", "threshold_shift_of_all_cells_V": {"mean": -0.301, "standard_error": 0.088, "cells": 125, "mean_from_the_stack_with_no_layer": -0.046}, "r2SCAN": {"vacuum_step_hafnia_less_silica_eV": -1.006, "slab_gap_eV": 4.07, "highest_filled_state_shares": {"O": 0.86, "Si": 0.0, "Hf": 0.04, "P": 0.0, "Lu": 0.1}, "lowest_empty_state_shares": {"O": 0.55, "Si": 0.03, "Hf": 0.17, "P": 0.0, "Lu": 0.25}, "threshold_shift_V": -0.139, "largest_force_left_eV_per_angstrom": 0.08, "dopants": {"Lu": {"effective_coordination_number": 5.18, "oxygen_bond_angstrom": 2.18, "share_of_its_oxygens_on_Si": 0.33, "share_of_its_oxygens_on_Hf": 0.6}, "P": {"effective_coordination_number": 3.94, "oxygen_bond_angstrom": 1.535, "share_of_its_oxygens_on_Si": 0.12, "share_of_its_oxygens_on_Hf": 0.12}}, "Si_O_Si_bridges": 42, "oxygens_on_one_Si": 12, "O_O_bonds": 0}, "structure_from_the_learned_potentials": {"cell_angstrom": [10.5, 10.5, 29.0], "elements": "O O O O O O O O O Si O O Si Si O Si Si Si O O O O O O O Si O O O O O Si O O O O O O O O O O Si Si Si O Si O O O Si O O O Si Si O O Si Si Si O Si O Si Si O O Si O Si Si O Hf O O Hf Hf Hf O O Hf Hf O O O O Hf O O O O Hf Hf Hf Hf Hf O O O O Hf Hf O O O Hf O Hf O O O Hf Hf O O Hf O O Hf O Hf O O O Hf Hf O O O O O O Hf O O O O O O O O O O O O O O P O O Lu Lu O Lu O P Lu O O O O O Lu Lu O", "tags": "0110111011010100010100100010011100100001110011011111110100010000010011112111221212211112112211111122211222221222112122222212122111112212221211111111111111111111111111", "positions_angstrom": [[2.528, 2.356, 7.565], [5.183, 9.092, 10.09], [6.605, 1.969, 10.244], [9.384, 2.866, 5.292], [10.265, 1.423, 12.297], [1.775, 6.492, 10.81], [7.627, 1.562, 12.631], [5.701, 1.542, 7.95], [4.005, 2.141, 9.974], [1.558, 7.703, 9.727], [9.777, 0.232, 5.562], [10.476, 8.094, 9.739], [1.121, 2.605, 8.339], [6.749, 2.574, 11.738], [4.651, 5.591, 5.022], [5.046, 5.304, 8.176], [5.757, 1.38, 6.337], [9.219, 9.111, 9.496], [10.267, 6.33, 7.377], [5.738, 5.891, 18.146], [6.161, 8.542, 7.68], [0.676, 4.146, 8.182], [4.009, 8.109, 12.217], [8.3, 8.687, 6.01], [2.06, 7.514, 8.163], [2.782, 2.344, 5.946], [2.654, 2.833, 12.135], [6.246, 7.569, 5.237], [6.214, 5.723, 7.145], [9.466, 10.465, 10.378], [2.402, 8.947, 10.443], [8.995, 4.142, 10.893], [2.756, 3.814, 5.258], [6.211, 10.37, 5.863], [6.21, 3.675, 15.458], [10.495, 1.789, 7.497], [9.468, 9.701, 8.016], [2.093, 6.323, 5.853], [4.251, 1.66, 5.724], [5.231, 2.535, 12.316], [1.016, 1.871, 9.824], [7.733, 8.365, 9.695], [6.706, 8.83, 6.183], [8.045, 3.649, 5.878], [3.914, 9.279, 11.097], [3.186, 10.094, 16.307], [3.29, 5.213, 5.841], [7.508, 4.037, 11.614], [9.171, 2.65, 10.233], [5.304, 6.626, 9.23], [3.857, 1.937, 11.598], [5.49, 4.009, 9.003], [8.919, 10.098, 13.736], [10.167, 4.443, 11.928], [1.117, 7.121, 6.892], [5.797, 7.157, 17.04], [1.428, 1.684, 5.297], [7.371, 4.934, 5.05], [9.78, 4.975, 8.144], [10.14, 1.425, 10.651], [6.162, 5.963, 5.539], [6.855, 2.518, 5.902], [9.676, 9.382, 6.445], [8.59, 4.231, 7.318], [10.389, 1.69, 5.866], [6.133, 8.088, 9.208], [3.717, 4.89, 7.371], [0.492, 8.458, 6.2], [5.126, 4.835, 15.117], [9.144, 5.188, 9.626], [5.42, 2.412, 9.251], [9.029, 1.183, 13.346], [3.578, 9.234, 23.978], [1.972, 5.852, 15.822], [0.167, 5.699, 20.128], [9.368, 8.209, 18.1], [1.829, 2.833, 23.548], [1.83, 8.082, 23.545], [0.232, 4.556, 18.41], [7.081, 6.793, 23.914], [2.55, 7.683, 15.878], [3.578, 5.418, 22.447], [5.329, 8.081, 23.546], [7.059, 8.209, 19.611], [1.746, 5.962, 13.793], [3.535, 0.507, 20.312], [7.078, 5.722, 20.356], [0.082, 0.168, 22.447], [8.934, 0.302, 18.382], [2.276, 9.327, 14.075], [0.077, 3.984, 23.971], [5.328, 9.548, 22.158], [0.154, 9.662, 18.85], [1.801, 1.919, 19.807], [5.247, 7.154, 19.903], [7.606, 2.305, 16.074], [7.093, 4.336, 18.81], [8.403, 3.061, 17.775], [0.08, 6.794, 23.914], [3.58, 1.544, 23.92], [1.83, 4.297, 22.156], [5.282, 1.741, 19.85], [7.109, 9.871, 18.192], [8.831, 9.552, 22.154], [1.831, 1.571, 21.966], [8.832, 6.823, 21.96], [8.829, 2.831, 23.541], [0.08, 9.236, 23.972], [8.798, 1.718, 19.863], [7.076, 3.982, 23.967], [5.326, 1.569, 21.96], [7.08, 1.542, 23.911], [8.832, 7.112, 19.852], [1.893, 7.113, 19.827], [5.329, 6.82, 21.962], [7.119, 8.062, 16.862], [5.327, 2.832, 23.541], [8.828, 4.301, 22.153], [8.835, 1.572, 21.958], [0.078, 5.417, 22.446], [1.832, 6.819, 21.962], [7.079, 0.166, 22.445], [0.034, 0.51, 20.397], [3.579, 3.985, 23.973], [1.782, 3.299, 18.166], [7.078, 5.418, 22.445], [3.579, 0.167, 22.451], [1.689, 8.46, 18.378], [3.61, 8.25, 20.145], [7.114, 0.41, 20.233], [3.58, 2.933, 19.989], [3.682, 5.712, 20.183], [1.832, 9.546, 22.154], [8.83, 8.084, 23.542], [7.173, 2.956, 20.216], [3.579, 6.792, 23.917], [0.079, 1.543, 23.917], [5.327, 4.299, 22.151], [0.044, 8.241, 20.322], [7.08, 9.234, 23.971], [5.356, 0.297, 18.434], [4.78, 8.073, 17.867], [8.721, 5.647, 18.33], [7.084, 0.544, 16.492], [7.619, 8.002, 13.247], [5.803, 6.314, 15.643], [4.881, 5.338, 13.62], [9.041, 2.026, 14.722], [9.022, 8.552, 13.527], [5.509, 3.198, 18.29], [0.094, 5.381, 16.401], [1.673, 4.662, 12.077], [3.649, 4.353, 18.435], [10.379, 3.011, 19.759], [9.01, 6.948, 16.532], [4.608, 8.622, 14.865], [3.181, 9.024, 15.271], [3.428, 9.766, 18.455], [1.618, 0.544, 18.41], [10.068, 8.281, 12.453], [9.581, 7.979, 14.836], [3.824, 0.28, 11.722], [3.71, 4.735, 16.012], [1.66, 7.868, 12.711], [5.557, 7.362, 13.498], [1.944, 5.832, 18.118]]}, "structure_after_r2SCAN": {"cell_angstrom": [10.5, 10.5, 29.0], "elements": "O O O O O O O O O Si O O Si Si O Si Si Si O O O O O O O Si O O O O O Si O O O O O O O O O O Si Si Si O Si O O O Si O O O Si Si O O Si Si Si O Si O Si Si O O Si O Si Si O Hf O O Hf Hf Hf O O Hf Hf O O O O Hf O O O O Hf Hf Hf Hf Hf O O O O Hf Hf O O O Hf O Hf O O O Hf Hf O O Hf O O Hf O Hf O O O Hf Hf O O O O O O Hf O O O O O O O O O O O O O O P O O Lu Lu O Lu O P Lu O O O O O Lu Lu O", "tags": "0110111011010100010100100010011100100001110011011111110100010000010011112111221212211112112211111122211222221222112122222212122111112212221211111111111111111111111111", "positions_angstrom": [[2.528, 2.356, 7.565], [5.248, 9.118, 10.076], [6.67, 1.981, 10.241], [9.384, 2.866, 5.292], [10.373, 1.468, 12.256], [1.832, 6.546, 10.842], [7.744, 1.569, 12.634], [5.701, 1.542, 7.95], [4.067, 2.168, 9.993], [1.592, 7.735, 9.742], [9.777, 0.232, 5.562], [10.512, 8.116, 9.728], [1.121, 2.605, 8.339], [6.833, 2.564, 11.746], [4.651, 5.591, 5.022], [5.046, 5.304, 8.176], [5.757, 1.38, 6.337], [9.247, 9.12, 9.501], [10.267, 6.33, 7.377], [6.184, 6.155, 18.135], [6.161, 8.542, 7.68], [0.676, 4.146, 8.182], [4.099, 8.155, 12.198], [8.3, 8.687, 6.01], [2.06, 7.514, 8.163], [2.782, 2.344, 5.946], [2.739, 2.87, 12.149], [6.246, 7.569, 5.237], [6.214, 5.723, 7.145], [9.475, 10.492, 10.363], [2.478, 8.981, 10.405], [9.048, 4.157, 10.891], [2.756, 3.814, 5.258], [6.211, 10.37, 5.863], [6.57, 3.931, 15.437], [10.495, 1.789, 7.497], [9.468, 9.701, 8.016], [2.093, 6.323, 5.853], [4.251, 1.66, 5.724], [5.319, 2.524, 12.332], [1.062, 1.861, 9.807], [7.768, 8.349, 9.689], [6.706, 8.83, 6.183], [8.045, 3.649, 5.878], [3.975, 9.318, 11.068], [3.487, 10.292, 16.258], [3.29, 5.213, 5.841], [7.576, 4.033, 11.625], [9.232, 2.676, 10.214], [5.315, 6.628, 9.233], [3.933, 1.961, 11.614], [5.524, 4.015, 8.987], [9.141, 10.223, 13.837], [10.224, 4.477, 11.919], [1.117, 7.121, 6.892], [6.191, 7.405, 17.02], [1.428, 1.684, 5.297], [7.371, 4.934, 5.05], [9.78, 4.975, 8.144], [10.184, 1.436, 10.63], [6.162, 5.963, 5.539], [6.855, 2.518, 5.902], [9.676, 9.382, 6.445], [8.59, 4.231, 7.318], [10.389, 1.69, 5.866], [6.166, 8.082, 9.204], [3.717, 4.89, 7.371], [0.492, 8.458, 6.2], [5.481, 5.08, 15.116], [9.156, 5.205, 9.625], [5.474, 2.422, 9.258], [9.174, 1.284, 13.347], [4.031, 9.579, 23.98], [2.337, 6.018, 15.837], [0.615, 6.024, 20.146], [9.798, 8.505, 18.09], [2.282, 3.178, 23.55], [2.282, 8.427, 23.548], [0.672, 4.852, 18.447], [7.533, 7.138, 23.916], [2.856, 7.867, 15.781], [4.031, 5.763, 22.449], [5.782, 8.426, 23.548], [7.494, 8.506, 19.602], [1.981, 6.015, 13.819], [3.974, 0.818, 20.303], [7.519, 6.037, 20.359], [0.535, 0.514, 22.449], [9.376, 0.597, 18.383], [2.494, 9.533, 14.045], [0.529, 4.329, 23.973], [5.78, 9.894, 22.16], [0.596, 9.964, 18.849], [2.252, 2.216, 19.807], [5.68, 7.463, 19.901], [7.943, 2.569, 16.087], [7.536, 4.615, 18.829], [8.797, 3.339, 17.749], [0.532, 7.139, 23.916], [4.033, 1.889, 23.922], [2.282, 4.643, 22.158], [5.72, 2.027, 19.851], [7.57, 10.151, 18.195], [9.284, 9.898, 22.156], [2.284, 1.916, 21.968], [9.285, 7.168, 21.962], [9.282, 3.176, 23.543], [0.533, 9.581, 23.974], [9.244, 2.019, 19.867], [7.529, 4.327, 23.969], [5.778, 1.914, 21.962], [7.533, 1.888, 23.913], [9.273, 7.417, 19.863], [2.342, 7.424, 19.823], [5.782, 7.166, 21.964], [7.52, 8.303, 16.861], [5.78, 3.177, 23.543], [9.281, 4.646, 22.155], [9.287, 1.918, 21.96], [0.531, 5.762, 22.448], [2.284, 7.165, 21.965], [7.532, 0.511, 22.447], [0.486, 0.828, 20.393], [4.032, 4.33, 23.976], [2.228, 3.593, 18.189], [7.531, 5.763, 22.448], [4.032, 0.512, 22.454], [2.12, 8.743, 18.364], [4.059, 8.573, 20.134], [7.57, 0.72, 20.234], [4.035, 3.24, 20.001], [4.127, 6.032, 20.178], [2.285, 9.891, 22.156], [9.283, 8.429, 23.544], [7.621, 3.262, 20.238], [4.032, 7.138, 23.92], [0.532, 1.888, 23.92], [5.779, 4.644, 22.154], [0.481, 8.566, 20.324], [7.532, 9.579, 23.973], [5.806, 0.547, 18.458], [5.135, 8.298, 17.816], [9.167, 5.921, 18.368], [7.48, 0.797, 16.499], [7.897, 8.146, 13.196], [6.15, 6.576, 15.61], [5.189, 5.539, 13.613], [9.264, 2.235, 14.645], [9.29, 8.705, 13.492], [5.961, 3.462, 18.288], [0.477, 5.587, 16.431], [1.737, 4.702, 12.104], [4.098, 4.647, 18.443], [10.805, 3.321, 19.763], [9.411, 7.198, 16.564], [4.872, 8.873, 14.748], [3.449, 9.242, 15.202], [3.863, 10.06, 18.411], [2.064, 0.844, 18.407], [10.32, 8.524, 12.39], [9.906, 8.047, 14.737], [3.894, 0.305, 11.71], [4.099, 4.96, 16.04], [1.868, 7.939, 12.798], [5.805, 7.564, 13.426], [2.37, 6.123, 18.106]]}, "run_times": ["melt and quench of 2 cells with the learned potential PET-MAD, 64 runs (166 atoms): 4,031 to 7,036 s each on 4 vCPUs (AMD EPYC).", "r²SCAN relaxation, 126 runs (166 atoms): 109 to 1,159 s each on 16 vCPUs (AMD EPYC, Intel Xeon).", "HSE06 single point, 4 runs (166 atoms): 487 to 1,197 s each on 16 vCPUs (AMD EPYC, Intel Xeon)."]}